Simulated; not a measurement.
{"material": "amorphous SiO₂/largely crystalline HfO₂ with an oxide layer of 75% Zr and 25% Dy", "family": "dipole layers between amorphous silica and largely crystalline hafnia", "design": {"dopant": "Dy", "codopant": "Zr", "share": 75}, "added_cations_1e14_per_cm2": {"Dy": 1.81, "Zr": 5.44}, "method": "Learned potentials made this structure. NEP89 quenched the two films, and PET-MAD relaxed them, and then, with every mass set to 25 u, melted the middle of the stack at 5000 K, held it at 3200 K for 4.5 ps, cooled it to 1400 K in 9 ps and then to 100 K, and relaxed it. r²SCAN in our DFT code at 500 eV (PAW, Γ point, dipole correction) then relaxed it for up to 12 steps, towards 0.12 eV/Å. Atoms tagged 0 stayed where the potentials put them, and those tagged 2 moved as one body. The undoped stacks' and crystalline oxides' values were calculated beforehand in our DFT code, with the same PAW files. A threshold shift is the vacuum step of a blank, which is the same stack with a layer of HfO₂, less this stack's. The learned potential is poor for open 4f shells, so it melted Y in place of Dy, and only the DFT relaxation tells the two apart. There Dy is trivalent, with its 4f electrons held in the core, so their levels are left out of the gap.", "check_against_measurements": "This method missed its check: for six elements, differences between mean shifts were 0.32 V off, where 0.25 was allowed and predicting no change gives 0.44. That supports a large change's direction, and not its size. The other quantities are unchecked. Measured with Dy alone, in other stacks: about −0.25 V from a 1 nm cap, of which an unknown share reached the interface (Van Elshocht et al., Journal of Vacuum Science and Technology B 27, 209, 2009). No measured shift was compared for Zr.", "limits": "There is no silicon channel, gate metal or fixed charge, and the layer was put at the interface by hand. The potentials have no explicit long-range electrostatics. PET-MAD's energies favour large dipoles more than r²SCAN's do, so it probably exaggerates differences between layers. The slab's free faces can set its gap. The melt's height is fixed by an assumed volume for each oxide, which the added thickness mostly repeats.", "note": "This is one small glass. Its step scatters from glass to glass by 0.6 to 1.2 V, depending on the layer, so only the mean of many is a prediction. A state's shares are as our DFT code divides it among the atoms, and another division would give other shares.", "caution": "Some of these results are doubtful; see the notes after them.", "zero_of_the_shifts": "The blank only adds HfO₂ to HfO₂, which should shift nothing, yet its vacuum step lies 0.26 ± 0.05 V from that of the stack with no layer, for an unknown cause. So the zero of these shifts is unsure by about that much, and those from the blank were mostly more negative than the measured ones. This layer's mean shift is negative from the blank and positive from the stack with no layer, so the calculation doesn't show which way it moves a threshold.", "threshold_shift_of_all_cells_V": {"mean": -0.199, "standard_error": 0.063, "cells": 128, "mean_from_the_stack_with_no_layer": 0.065}, "r2SCAN": {"vacuum_step_hafnia_less_silica_eV": -1.306, "slab_gap_eV": 4.327, "highest_filled_state_shares": {"O": 0.94, "Si": 0.0, "Hf": 0.02, "Dy": 0.01, "Zr": 0.02}, "lowest_empty_state_shares": {"O": 0.36, "Si": 0.0, "Hf": 0.26, "Dy": 0.01, "Zr": 0.36}, "threshold_shift_V": -0.693, "largest_force_left_eV_per_angstrom": 0.712, "dopants": {"Dy": {"effective_coordination_number": 6.52, "oxygen_bond_angstrom": 2.315, "share_of_its_oxygens_on_Si": 0.14, "share_of_its_oxygens_on_Hf": 0.64}, "Zr": {"effective_coordination_number": 5.12, "oxygen_bond_angstrom": 2.07, "share_of_its_oxygens_on_Si": 0.18, "share_of_its_oxygens_on_Hf": 0.68}}, "Si_O_Si_bridges": 45, "oxygens_on_one_Si": 6, "O_O_bonds": 0}, "HSE06_on_that_structure": {"vacuum_step_hafnia_less_silica_eV": -1.421, "slab_gap_eV": 5.412}, "structure_from_the_learned_potentials": {"cell_angstrom": [10.5, 10.5, 29.0], "elements": "O O O O Si O O Si O O O Si O O Si O O Si O O O O O O O O O O Si O Si O Si O O Si O Si O O O O Si O Si O O Si O O Si Si Si O O Si O O O O O Si Si O Si Si O Si Si Si O O O O O O O O O O O Hf Hf O Hf Hf O O O O O O O O O O O O O Hf O Hf O Hf O O O Hf O O O O Hf O O O O O Hf O Hf O Hf Hf Hf Hf Hf Hf Hf Hf O O O Hf Hf O O Hf O O O Hf O Hf Dy O O O O O O O Zr Zr O Zr O O O O Dy Zr O Zr Zr O O", "tags": "10111101010011110011001101001001100010001001010101010111000000010100100111211111222121211122212122222212121112221111221211211111212212222222111211111111111111111111111", "positions_angstrom": [[1.283, 1.618, 10.051], [8.316, 8.392, 5.325], [5.736, 4.142, 11.031], [0.585, 10.269, 11.808], [0.973, 1.337, 11.646], [8.343, 4.158, 12.164], [6.318, 6.711, 5.147], [4.95, 2.705, 11.236], [1.421, 1.264, 5.401], [6.276, 10.451, 10.416], [6.534, 1.057, 5.826], [5.37, 5.598, 5.839], [3.8, 9.791, 10.009], [3.974, 5.384, 9.716], [8.765, 7.433, 10.767], [10.31, 2.401, 11.983], [9.181, 1.003, 5.467], [1.27, 0.757, 8.698], [7.592, 10.419, 12.879], [7.984, 1.798, 10.998], [0.269, 9.429, 5.602], [5.67, 9.144, 5.634], [7.718, 6.767, 11.813], [3.227, 7.604, 8.623], [2.613, 5.385, 7.442], [4.061, 6.176, 12.31], [7.86, 4.992, 8.003], [8.038, 2.604, 7.184], [4.34, 5.024, 11.258], [3.978, 0.631, 5.602], [2.709, 4.539, 6.058], [9.307, 6.252, 9.824], [2.624, 8.748, 9.58], [3.137, 3.019, 6.355], [5.168, 0.045, 7.899], [8.206, 8.943, 8.226], [1.369, 9.656, 9.077], [0.126, 0.5, 5.984], [1.202, 4.577, 5.465], [2.591, 0.856, 7.771], [2.157, 1.46, 12.765], [9.595, 8.329, 7.647], [6.825, 8.054, 5.908], [3.617, 3.558, 11.82], [2.78, 1.459, 6.27], [4.613, 1.85, 9.887], [8.992, 4.563, 5.663], [8.05, 5.581, 12.909], [10.44, 6.802, 5.673], [1.628, 0.954, 18.331], [10.389, 5.257, 6.146], [0.879, 8.665, 11.922], [3.793, 6.082, 8.282], [9.968, 7.976, 11.684], [9.409, 3.644, 9.789], [6.94, 0.755, 11.684], [3.939, 5.173, 5.17], [8.042, 10.459, 7.66], [7.034, 8.044, 7.537], [0.086, 0.824, 7.597], [4.993, 6.322, 7.239], [9.786, 8.22, 6.032], [7.77, 4.099, 6.653], [8.214, 8.652, 9.824], [9.235, 4.966, 8.872], [4.97, 0.282, 9.497], [6.305, 4.276, 5.995], [5.329, 0.082, 6.276], [8.996, 3.032, 11.238], [7.97, 1.132, 6.548], [10.423, 5.112, 7.78], [2.012, 8.068, 10.92], [7.029, 3.254, 19.335], [0.463, 3.254, 15.027], [5.741, 7.063, 23.799], [2.254, 5.731, 18.551], [4.525, 3.58, 20.158], [4.556, 1.831, 17.974], [9.75, 3.612, 20.181], [1.83, 8.775, 19.217], [8.504, 1.812, 22.037], [1.784, 8.809, 23.425], [4.37, 0.06, 22.326], [5.179, 9.383, 18.149], [9.617, 3.562, 22.326], [3.191, 10.122, 18.567], [5.782, 5.306, 21.843], [4.897, 4.868, 17.867], [5.211, 7.07, 20.072], [8.427, 5.278, 16.199], [8.183, 7.058, 23.851], [2.931, 0.059, 23.85], [3.255, 5.31, 22.038], [1.556, 8.437, 13.377], [0.49, 7.062, 23.797], [1.891, 5.167, 13.801], [5.741, 3.559, 23.801], [0.533, 8.808, 21.84], [2.932, 3.559, 23.853], [1.783, 5.309, 23.425], [8.182, 0.059, 23.849], [7.036, 8.808, 23.427], [1.763, 3.412, 19.634], [1.784, 1.807, 23.425], [3.097, 8.8, 16.936], [0.532, 5.31, 21.839], [9.918, 0.133, 20.175], [10.255, 8.749, 19.569], [2.41, 3.103, 16.637], [3.254, 1.811, 22.037], [8.506, 8.809, 22.036], [8.503, 5.31, 22.035], [3.26, 3.77, 18.276], [10.392, 8.046, 17.666], [6.444, 6.96, 16.817], [7.631, 5.641, 18.762], [8.182, 3.561, 23.853], [5.782, 1.801, 21.843], [3.053, 6.886, 13.933], [0.531, 1.801, 21.841], [5.342, 1.968, 16.088], [8.132, 8.38, 18.979], [7.034, 1.808, 23.427], [6.315, 8.892, 19.691], [1.798, 7.406, 17.473], [0.567, 5.146, 19.684], [0.347, 1.893, 19.668], [8.412, 3.913, 17.92], [4.369, 3.561, 22.329], [5.871, 5.212, 19.616], [2.932, 7.059, 23.851], [5.782, 8.807, 21.843], [4.243, 0.16, 20.206], [9.62, 0.06, 22.324], [7.034, 5.309, 23.427], [3.254, 8.81, 22.036], [0.491, 3.561, 23.795], [4.369, 7.061, 22.326], [5.742, 0.061, 23.799], [0.49, 0.06, 23.797], [6.902, 3.249, 16.59], [5.774, 1.765, 19.745], [9.816, 2.326, 17.943], [9.62, 7.06, 22.324], [5.184, 8.544, 16.071], [1.394, 0.119, 15.532], [10.138, 5.206, 17.929], [9.465, 5.902, 13.654], [5.689, 1.7, 12.269], [8.259, 8.5, 15.731], [6.326, 0.239, 15.689], [9.362, 0.983, 15.563], [8.431, 7.089, 17.264], [2.626, 10.313, 14.106], [3.834, 1.2, 14.916], [0.181, 5.228, 15.0], [10.08, 6.909, 20.25], [6.969, 0.253, 19.889], [1.416, 6.741, 15.662], [4.379, 6.448, 15.314], [2.803, 3.22, 14.215], [8.089, 10.246, 14.874], [3.961, 8.819, 14.197], [6.102, 5.173, 15.765], [0.572, 1.726, 16.381], [4.799, 3.649, 15.092], [6.827, 5.47, 13.934]]}, "structure_after_r2SCAN": {"cell_angstrom": [10.5, 10.5, 29.0], "elements": "O O O O Si O O Si O O O Si O O Si O O Si O O O O O O O O O O Si O Si O Si O O Si O Si O O O O Si O Si O O Si O O Si Si Si O O Si O O O O O Si Si O Si Si O Si Si Si O O O O O O O O O O O Hf Hf O Hf Hf O O O O O O O O O O O O O Hf O Hf O Hf O O O Hf O O O O Hf O O O O O Hf O Hf O Hf Hf Hf Hf Hf Hf Hf Hf O O O Hf Hf O O Hf O O O Hf O Hf Dy O O O O O O O Zr Zr O Zr O O O O Dy Zr O Zr Zr O O", "tags": "10111101010011110011001101001001100010001001010101010111000000010100100111211111222121211122212122222212121112221111221211211111212212222222111211111111111111111111111", "positions_angstrom": [[1.306, 1.649, 10.023], [8.316, 8.392, 5.325], [5.784, 4.127, 11.015], [0.383, 10.28, 11.602], [0.902, 1.304, 11.58], [8.437, 4.238, 12.186], [6.318, 6.711, 5.147], [4.958, 2.714, 11.182], [1.421, 1.264, 5.401], [6.278, 10.477, 10.323], [6.534, 1.057, 5.826], [5.37, 5.598, 5.839], [3.79, 9.816, 10.004], [4.043, 5.318, 9.653], [8.742, 7.431, 10.757], [10.247, 2.354, 11.926], [9.181, 1.003, 5.467], [1.27, 0.757, 8.698], [7.662, 10.437, 12.659], [7.884, 1.94, 10.906], [0.269, 9.429, 5.602], [5.67, 9.144, 5.634], [7.738, 6.791, 11.85], [3.226, 7.587, 8.672], [2.613, 5.385, 7.442], [4.106, 6.243, 12.169], [7.86, 4.992, 8.003], [8.038, 2.604, 7.184], [4.407, 5.041, 11.198], [3.978, 0.631, 5.602], [2.709, 4.539, 6.058], [9.261, 6.267, 9.792], [2.627, 8.756, 9.601], [3.137, 3.019, 6.355], [5.168, 0.045, 7.899], [8.206, 8.943, 8.226], [1.376, 9.649, 9.07], [0.126, 0.5, 5.984], [1.202, 4.577, 5.465], [2.591, 0.856, 7.771], [2.08, 1.367, 12.699], [9.595, 8.329, 7.647], [6.825, 8.054, 5.908], [3.629, 3.589, 11.74], [2.78, 1.459, 6.27], [4.6, 1.879, 9.834], [8.992, 4.563, 5.663], [8.063, 5.62, 12.972], [10.44, 6.802, 5.673], [1.404, 1.539, 17.866], [10.389, 5.257, 6.146], [0.803, 8.741, 11.867], [3.793, 6.082, 8.282], [9.99, 7.904, 11.644], [9.438, 3.663, 9.784], [6.924, 0.811, 11.556], [3.939, 5.173, 5.17], [8.042, 10.459, 7.66], [7.034, 8.044, 7.537], [0.086, 0.824, 7.597], [4.993, 6.322, 7.239], [9.786, 8.22, 6.032], [7.77, 4.099, 6.653], [8.206, 8.669, 9.828], [9.235, 4.966, 8.872], [4.94, 0.305, 9.47], [6.305, 4.276, 5.995], [5.329, 0.082, 6.276], [8.979, 3.086, 11.226], [7.97, 1.132, 6.548], [10.423, 5.112, 7.78], [2.044, 8.129, 10.99], [6.729, 3.815, 19.246], [0.359, 3.276, 14.45], [5.425, 7.577, 23.34], [2.001, 6.283, 18.222], [4.203, 4.102, 19.747], [4.121, 2.256, 17.647], [9.445, 4.117, 19.688], [1.577, 9.4, 18.684], [8.187, 2.326, 21.577], [1.467, 9.322, 22.966], [4.054, 0.574, 21.866], [4.968, 9.931, 17.651], [9.301, 4.076, 21.866], [3.013, 10.734, 18.035], [5.466, 5.82, 21.384], [4.64, 5.179, 17.48], [4.894, 7.608, 19.636], [7.839, 5.436, 16.194], [7.867, 7.572, 23.392], [2.615, 0.573, 23.39], [2.938, 5.824, 21.578], [1.397, 8.616, 13.358], [0.174, 7.575, 23.338], [1.864, 5.318, 13.558], [5.425, 4.073, 23.341], [0.217, 9.322, 21.381], [2.615, 4.073, 23.394], [1.467, 5.823, 22.966], [7.866, 0.573, 23.39], [6.719, 9.322, 22.967], [1.466, 3.955, 19.272], [1.468, 2.321, 22.966], [2.903, 9.317, 16.385], [0.216, 5.824, 21.38], [9.646, 0.647, 19.71], [10.005, 9.274, 19.101], [1.938, 3.983, 16.204], [2.938, 2.325, 21.577], [8.189, 9.323, 21.577], [8.187, 5.824, 21.576], [2.928, 4.258, 17.886], [10.13, 8.439, 17.222], [6.112, 7.222, 16.887], [7.519, 6.075, 18.693], [7.866, 4.075, 23.393], [5.465, 2.315, 21.384], [2.996, 7.085, 13.661], [0.215, 2.314, 21.382], [5.177, 2.124, 15.847], [7.882, 8.885, 18.582], [6.718, 2.322, 22.968], [6.05, 9.406, 19.242], [1.578, 7.942, 17.083], [0.279, 5.678, 19.235], [0.12, 2.39, 19.224], [8.123, 4.219, 17.81], [4.052, 4.075, 21.87], [5.602, 5.764, 19.21], [2.615, 7.573, 23.391], [5.466, 9.321, 21.383], [3.943, 0.628, 19.754], [9.304, 0.574, 21.865], [6.718, 5.823, 22.968], [2.938, 9.323, 21.576], [0.175, 4.075, 23.336], [4.053, 7.575, 21.867], [5.425, 0.574, 23.339], [0.174, 0.574, 23.338], [6.605, 3.251, 16.682], [5.468, 2.299, 19.318], [9.594, 2.782, 17.534], [9.304, 7.574, 21.864], [5.189, 8.795, 15.727], [0.728, 0.126, 15.325], [9.914, 5.677, 17.411], [9.379, 5.939, 13.899], [5.653, 1.682, 12.219], [7.73, 8.668, 15.493], [6.066, 0.435, 15.163], [8.871, 1.386, 15.424], [8.164, 7.32, 17.084], [2.381, 10.351, 14.287], [3.296, 1.411, 15.152], [0.385, 5.266, 14.974], [9.832, 7.436, 19.78], [6.655, 0.772, 19.45], [1.535, 6.962, 15.393], [4.34, 6.712, 15.031], [2.671, 3.298, 13.893], [7.918, 10.429, 14.649], [3.855, 9.016, 13.884], [5.797, 5.368, 15.604], [0.21, 1.952, 15.952], [4.689, 3.713, 14.792], [6.73, 5.474, 13.826]]}, "notes_on_the_results": {"known_limit": "Where our DFT code holds a lanthanide's 4f shell in the core, it uses pslibrary's PAW files with an added f projector. That projector was set by agreement with VASP, so a repeat in VASP isn't wholly independent. "}, "run_times": ["melt and quench of 2 cells with the learned potential PET-MAD, 64 runs (167 atoms): 2,020 to 5,222 s each on 4 vCPUs (AMD EPYC, Intel Xeon).", "r²SCAN relaxation in our DFT code, 128 runs (167 atoms): 122 to 805 s each on 16 vCPUs (AMD EPYC, Intel Xeon).", "HSE06 single point in our DFT code, 4 runs (167 atoms): 458 to 646 s each on 16 vCPUs (AMD EPYC)."]}